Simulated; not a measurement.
{"defect": "interstitial H", "place": "0.1 Å into the amorphous SiO₂ from interface 1, GaN(1-100) under SiO₂", "stack": "SiO₂ on GaN(1-100)", "series": ["interstitial H in a stack of SiO₂ on GaN(1-100), by its depth at interface 1, GaN(1-100) under SiO₂"], "model": "The clean cell has 269 atoms and is 12.7 × 10.4 Å in the plane. It repeats 13 Å of GaN and 12 Å of amorphous SiO₂, with no vacuum. In the plane the GaN has r²SCAN's lattice constant (a = 3.184 Å). The film is one small, fully bonded network of about 2.2 g/cm³, which stands in for the glass. Each face has seven Ga–O and seven N–Si bonds to the film. The cell is one of 48 networks that were annealed by switching bonds under a model of springs, with four H atoms on chosen sorts of site. The learned potential PET-MAD relaxed the lowest, and r²SCAN chose among eight for a low energy, a clean gap, a small field in the channel and a usual density. The cell was aged until 47 anneals and pushes with PET-MAD proposed nothing that r²SCAN put 0.01 eV lower. r²SCAN then relaxed its atoms and its period. A real interface has many local structures, and this is only one.", "method": "Plane-wave PAW DFT in our DFT code, with waves that fade out about a cutoff of 510 eV and end at 561, the one k-point (¼, ¼, ¼) and 0.01 eV of Gaussian smearing. The meta-GGA r²SCAN and the screened hybrid HSE06 each relaxed all the atoms, at a fixed lattice. The learned potential PET-MAD, which knows no charge, relaxed 70 starts near this site and proposed 32 forms. Rough neutral single points, and then the relaxed states' orbitals, suggested which charges could be stable with the Fermi level between about -0.2 and 3.5 eV on HSE06's scale below. No charge past ±4 was tried, nor past ±2 in a cell that differs from the clean one only by an O atom or an added H. r²SCAN relaxed the likeliest forms, and some that were built by rule, with the charge +1, 0 or −1. In each charge that it held, it also relaxed any new form among the lowest two that another learned potential found from those forms and 32 or more distortions. That search had two rounds, whose starts and forms are counted together, repeats included. The second had more and other distortions, and handed up to twice as many forms to r²SCAN. HSE06 relaxed the lowest of them and further starts, with the charge +1, 0 or −1. Each charge's lowest state was then solved again, in every functional, with a free spin and a search for lower electronic states. A charge counts only if it stays at the defect. Its periodic images are removed by this study's own solution of Komsa and Pasquarello's model, with a Gaussian charge and a fitted dipole between layers of calculated permittivity, lined up at the far atoms. As a check, HSE06 relaxed each state again in a cell of twice the area, without that search. A layer's band edges are calculated apart, in the same functional on a k-mesh, and lined up by the potential at its inner atoms. They are the bulk material's, and lack a thin layer's confinement, though a monolayer's are those of the lone sheet. A crystal's have r²SCAN's shift from spin–orbit coupling, which nothing else has, and a glass's lie in the tails of its bands. No energy has vibrations or temperature.", "known_errors": "Against 10 measured levels of dangling bonds at Si and SiC under SiO₂, HSE06 was 0.58 eV off on average (28% of the gap). That failed our check, as it did no better between like cases than predicting no change. On Si its +1/0 levels were on average 0.31 eV too low (28%), and its 0/−1 levels 0.13 eV too high (12%). On SiC those of a C adatom over a second-layer C, which may not be the measured centre, were 2.01 eV too high (62%). On the hollow site, which was tried afterwards, its +1/0 level was 0.43 eV too low (13%), and its 0/−1 level 0.92 eV too high (28%). Against 46 measured levels of main-group defects in bulk crystals, placed in the middle of such stacks' channels, HSE06 gave a value for 43, and was 0.13 eV off on average (7% of the gap). That missed our marks, but beat predicting no change between like cases. Against 24 measured levels of transition metals placed likewise, HSE06 was 0.18 eV off on average (13% of the gap). That passed our check. Against 9 measured levels in insulators, which are less surely assigned, HSE06 gave a value for 7, and was 0.54 eV off on average (8% of the insulator's calculated gap), mostly too low. That missed our marks, but beat predicting no change between like cases. Against 36 measured valence offsets at insulators, HSE06 was 0.73 eV off on average (36% of their size), mostly too low. That missed our marks, but beat predicting no change between like cases. HSE06's isotropic hyperfine couplings were a median of 22% from 9 measured ones. That missed our marks, but beat predicting no change between like cases. A 4×4 k-mesh moved r²SCAN's formation energies of seven defects by up to 0.03 eV (about 1%) in a stack on Si that is 12 Å wide, and a Si vacancy's by 0.18 eV (about 5%) in one of 11 Å. The search for forms had one round unless the method says two, and it can miss a lower one, above all in a glass. After one round, a harder search put some charge over 0.1 eV lower in r²SCAN in 18 of 70 random defects, by 0.55 eV on average (19% of those formation energies) and up to 1.3. After two, a third round did so in 8 of 50 others, by 0.47 eV on average (23% of those formation energies) and up to 1.0. A state with fewer than two unpaired electrons had our DFT code's light search for lower electronic states, and its standard one lowered none of 180 such states. In 139 defects, VASP's r²SCAN levels on the same structures differed by 0.02 eV on average (0.8% of the first layer's HSE06 gap).", "notes": ["In HSE06's charge 0 and −1 the H is no atom or hydride, but still a proton on an anion, and each electron beyond charge +1 lies on the stack's own atoms beside it.", "The defect may have further levels in its own layer's wider gap, since a charge whose orbital lies in the bands of GaN can't be kept on it here.", "In charge +1 it lies 2.7 Å into the GaN from interface 1, GaN(1-100) under SiO₂."], "conventions": "Edges, levels and orbitals count from each functional's own valence edge of GaN, where that layer comes nearest to the defect. A formation energy has the Fermi level there, and exchanges atoms with H₂ molecules. Atoms keep their numbers in the clean stack. The near atoms' places count from the defect's centre, with z across the layers. Each is at its periodic image nearest that, so a bond may cross the cell's edge. An IAO charge is an atom's charge in our DFT code's intrinsic atomic orbitals. A distortion includes any shift of whole layers against each other, which so small a cell can exaggerate.", "band_edges_eV": {"HSE06": {"GaN": {"valence": 0.0, "conduction": 3.21}, "amorphous SiO₂": {"valence": -0.9, "conduction": 6.58}}, "HISS": {"GaN": {"valence": 0.0, "conduction": 4.06}, "amorphous SiO₂": {"valence": -1.16, "conduction": 7.39}}, "TASK": {"GaN": {"valence": 0.0, "conduction": 3.11}, "amorphous SiO₂": {"valence": -0.75, "conduction": 7.75}}, "r²SCAN": {"GaN": {"valence": 0.0, "conduction": 2.36}, "amorphous SiO₂": {"valence": -0.62, "conduction": 5.75}}, "G₀W₀ from HSE06, in the bulk crystal, on HSE06's scale, with no like correction to the defect's levels": {"known_error": "G₀W₀'s edges aren't shown to be better than the hybrids'. It has no vertex terms or vibrations, its gap of Si is 1.41 eV, or 26% over the 1.12 measured at room temperature, and a start from r²SCAN made seven crystals' gaps 6 to 15% narrower.", "GaN": {"valence": -0.8, "conduction": 3.11}}}, "lowest held charges as the Fermi level rises through the gap of GaN": {"HSE06": ["+1", "0", "−1"], "HISS": ["+1", "0", "−1"], "TASK": ["+1", "0", "−1"], "r²SCAN": ["+1", "0"]}, "charge_transition_levels": [{"charges": "+1/0", "eV": {"HSE06": 2.9, "HISS": 3.32, "TASK": 2.51, "r²SCAN": 2.28}, "against GaN": {"in the gap": ["HSE06", "HISS", "TASK", "r²SCAN"]}, "in_HSE06": {"both_charges_can_be_the_lowest": true, "mass_weighted_distortion_angstrom_root_u": 13.3, "note": "The two charges differ in their bonds, so the distortion and any relaxation energy include that rebonding, which may have a barrier.", "from the edges of GaN, eV": {"over_valence": 2.9, "under_conduction": 0.31}, "from the edges of amorphous SiO₂, eV": {"over_valence": 3.8, "under_conduction": 3.67}, "at the fixed atoms of charge 0": {"vertical_level_eV": 1.59, "relaxation_energy_eV": 1.31}, "eV in a cell of twice the area": 2.89}}, {"charges": "0/−1", "eV": {"HSE06": 2.95, "HISS": 3.49, "TASK": 2.57, "r²SCAN": 2.37}, "against GaN": {"in the gap": ["HSE06", "HISS", "TASK"], "over the conduction edge": ["r²SCAN"]}, "in_HSE06": {"both_charges_can_be_the_lowest": true, "mass_weighted_distortion_angstrom_root_u": 4.2, "note": "The two charges differ in their bonds, so the distortion and any relaxation energy include that rebonding, which may have a barrier.", "from the edges of GaN, eV": {"over_valence": 2.95, "under_conduction": 0.26}, "from the edges of amorphous SiO₂, eV": {"over_valence": 3.85, "under_conduction": 3.63}, "at the fixed atoms of charge 0": {"vertical_level_eV": 3.85, "relaxation_energy_eV": 0.9}, "at the fixed atoms of charge −1": {"vertical_level_eV": 1.86, "relaxation_energy_eV": 1.09}, "eV in a cell of twice the area": 2.98}}], "U = E(q+1) + E(q−1) − 2E(q), in eV, by q": {"0": {"HSE06": 0.05, "HISS": 0.18, "TASK": 0.05, "r²SCAN": 0.09}}, "agreement_of_the_functionals": {"formation_energies_of_one_sign": "3 of 3"}, "run_times": ["r²SCAN relaxation in our DFT code, 28 runs (269 to 270 atoms): 61 to 1,070 s each on 16 vCPUs (AMD EPYC, AMD EPYC 9755, AMD EPYC 9R45, Intel Xeon, Intel Xeon 6975P-C, Intel Xeon Platinum 8488C).", "search of the defect's forms with the learned potential PET-MAD, 2 runs (270 atoms): 263 to 301 s each on 16 vCPUs (AMD EPYC, Intel Xeon).", "r²SCAN single point with a search for lower states in our DFT code, 4 runs (269 to 270 atoms): 144 to 667 s each on 16 vCPUs (AMD EPYC, Intel Xeon).", "r²SCAN rough single points on the proposed forms in our DFT code, 8 runs (270 atoms): 149 to 291 s each on 16 vCPUs (AMD EPYC, AMD EPYC 9755, Intel Xeon, Intel Xeon 6975P-C).", "relaxations with a learned potential, and not DFT, 6 runs (270 atoms): 5 to 14 s each on one shared H100.", "HSE06 relaxation in our DFT code (269 atoms): 459 s on 16 vCPUs (AMD EPYC).", "HSE06 single point with a search for lower states in our DFT code (269 atoms): 43 s on one H200.", "HSE06 relaxation in our DFT code, 6 runs (270 to 539 atoms): 16 to 82 s each on one H100.", "HSE06 single point with a search for lower states in our DFT code, 5 runs (270 atoms): 42 to 86 s each on one H100.", "HISS single point with a search for lower states in our DFT code, 3 runs (270 atoms): 780 to 1,262 s each on 32 vCPUs (AMD EPYC, Intel Xeon).", "HISS single point with a search for lower states in our DFT code (269 atoms): 66 s on one H200.", "TASK single point with a search for lower states in our DFT code, 4 runs (269 to 270 atoms): 142 to 683 s each on 16 vCPUs (AMD EPYC, Intel Xeon).", "HSE06 single point with a search for lower states in our DFT code (270 atoms): 1,445 s on 32 vCPUs (AMD EPYC).", "HSE06 relaxation in our DFT code (538 atoms): 42 s on one H200."]}